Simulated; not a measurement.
{"formula": "TlIn2GaCl6", "space_group": "R3", "property": "effective masses", "method": {"name": "r²SCAN+rVV10 without spin–orbit coupling or phonons, as the bare bands' conductivity masses, averaged over each edge's carriers at 300 K", "program": "The DFT code and BoltzTraP2 26.3.1", "known_error": "In our tests against HSE06 with spin–orbit coupling, r²SCAN's mean masses were 8% off for the electrons of 12 semiconductors and 13% off for the holes of nine, which were mostly too light."}, "notes": ["A carrier's mass is the harmonic mean over directions.", "The distance to the next band is the least at one k-point, among the states within 0.1 eV of the edge.", "Coordinates of k are in the reciprocal axes of the conventional cell.", "The remaining notes are on the crystal's structure and ground state.", "Without spin–orbit coupling, the gap in r²SCAN+rVV10 of a halide of Tl or Pb is typically about 10% too narrow."], "caution": "The crystal's structure or ground state is in some doubt; see the notes after the results.", "structure": {"cell": {"a": 7.643, "c": 17.302}, "sites": [["Tl", "3a", 0, 0, 0], ["In", "3a", 0, 0, 0.2366], ["In", "3a", 0, 0, 0.754], ["Ga", "3a", 0, 0, 0.5329], ["Cl", "9b", 0.0313, 0.6051, 0.9826], ["Cl", "9b", 0.0714, 0.399, 0.814]], "relaxed_in": "r²SCAN+rVV10", "starting_structure": "a calculated one from the Alexandria database"}, "values": {"electron_mass_mₑ": 0.8, "electron_masses_by_direction_mₑ": {"in the ab plane": 0.71, "along c": 1.1}, "electron_density_of_states_mass_mₑ": 1.8, "effective_density_of_conduction_states_at_300_K_per_cm3": 6e+19, "conduction_bottom_at": "zone-boundary point k = (0.5, 0, 0.5)", "distance_to_the_next_conduction_band_eV": 0.84, "hole_mass_mₑ": 2.4, "hole_masses_by_direction_mₑ": {"in the ab plane": 2.5, "along c": 2.3}, "hole_density_of_states_mass_mₑ": 6.6, "effective_density_of_valence_states_at_300_K_per_cm3": 4.2e+20, "valence_top_at": "zone-boundary point k = (0, 0.5, 1)", "distance_to_the_next_valence_band_eV": 0.92}, "ground_state": {"method": "r²SCAN+rVV10", "program": "dft", "energy_above_hull_meV_per_atom": 104, "magnetic_order": "none"}, "notes_on_the_results": {"notes": ["The remaining notes are on the crystal's structure and ground state.", "The crystal's relaxation moved far from the starting structure."]}, "run_times": {"this_property": ["r²SCAN+rVV10 single point with band energies, 5 runs (10 atoms, 50 k-points): from 5 s (bands at 40 k-points) to 36 s (bands at 320 k-points) on 16 vCPUs, summing to 94 s.", "BoltzTraP2, band interpolation and Boltzmann transport (10 atoms, 2 bands, 542 irreducible k-points): 4 s on 4 vCPUs (AMD EPYC).", "Together these used 25 vCPU-minutes."]}}